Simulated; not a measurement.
{"formula": "CsTlGeBr2Cl2", "space_group": "I4mm", "property": "spin–orbit splittings at the band edges", "method": {"name": "r²SCAN with spin–orbit coupling", "program": "dft", "known_error": "In our tests on 11 semiconductors with no atom heavier than tellurium, r²SCAN's split-off energies were typically 5% under the measured ones (in Carrier and Wei, arXiv:cond-mat/0403409), while its gaps are usually too narrow, and its spin splittings have had only one test against measurement (Sakano et al., arXiv:1205.3005)."}, "notes": ["The bands, and so the gap, were made self-consistent with spin–orbit coupling, with no atom moved.", "Coordinates of k are in the reciprocal axes of the conventional cell.", "The remaining notes are on the crystal's structure and ground state.", "Without spin–orbit coupling, the gap in r²SCAN+rVV10 of a halide of Tl or Pb is typically about 10% too narrow."], "values": {"r²SCAN_gap_without_the_coupling_eV": 1.73, "r²SCAN_gap_with_the_coupling_eV": 1.67, "valence_top_at": "zone-boundary point k = (0.5, 0.5, 0.5)", "conduction_bottom_at": "zone-boundary point k = (0.5, 0.5, 0)", "valence_spin_splitting_meV": 0, "conduction_spin_splitting_meV": 0, "conduction_spin_splitting_coefficient_α_eV_Å": 0.22}, "structure": {"cell": {"a": 5.188, "c": 17.107}, "sites": [["Cs", "2a", 0, 0, 0], ["Tl", "2a", 0, 0, 0.277], ["Ge", "2a", 0, 0, 0.642], ["Br", "2a", 0, 0, 0.4619], ["Br", "2a", 0, 0, 0.7952], ["Cl", "4b", 0, 0.5, 0.1429]], "relaxed_in": "r²SCAN+rVV10", "starting_structure": "a calculated one from the Open Quantum Materials Database"}, "ground_state": {"method": "r²SCAN+rVV10", "program": "dft", "energy_above_hull_meV_per_atom": 42, "magnetic_order": "none"}, "notes_on_the_results": {"notes": ["Without the coupling, neither edge is a threefold level that lies clear of the other bands, so no split-off energy is given.", "Spins at the valence edge: the band's two branches lie within 1 meV of each other. The edge is a valley away from the k-points at which time reversal makes them meet, so it has no linear coefficient. Of such points the band comes nearest to the edge at the zone-boundary point k = (0.5, 0.5, 0), 9.4 meV lower, near which its branches part by 2αk, with α of 0.17 eV Å along [1 1 0], 0.05 along [1 −1 0], and next to nothing at right angles to both.", "Spins at the conduction edge: the band's two branches lie within 1 meV of each other. Near the zone-boundary point k = (0.5, 0.5, 0) they part by 2αk, with a linear coefficient α of 0.22 eV Å along [1 1 0], 0.13 along [1 −1 0], and next to nothing at right angles to both. The spins turn the opposite way to k as k goes round the point, in Dresselhaus's pattern. Their component along any one axis makes up at most 73% of their squared length, with each direction of k weighted by its splitting squared. The points that are equivalent to it, or nearly, have other axes, and over them all the share is 50%. Rashba's pattern makes up 6% of the spins' squared length, with the same weights."]}, "run_times": {"this_property": ["r²SCAN single point, 2 runs (7 atoms): 7 s (36 k-points) and 8 s (147 k-points) on 4 vCPUs (Intel Xeon).", "r²SCAN single point with band energies, 6 runs (7 atoms, 36 k-points): from 6 s (bands at 7 k-points) to 14 s (bands at 50 k-points) on 4 vCPUs (Intel Xeon), summing to 47 s.", "r²SCAN+SOC single point with band energies (7 atoms, 36 k-points, with a search for the band edges over many further k-points): 11 s on 16 vCPUs (AMD EPYC).", "Together these used 7.1 vCPU-minutes."]}}